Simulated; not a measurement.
{"formula": "Li3TlTiSe4", "space_group": "P-43m", "property": "Bader charges", "method": {"name": "r²SCAN+rVV10, with Bader's analysis of the density", "program": "our DFT code", "known_error": "In our tests on over 100 crystals, our DFT code's and VASP's mean charges of an element differed by 0.01 e in the median, and by about 0.3 e at most, in perchlorates, where our DFT code's match a calculation with all the electrons."}, "notes": ["A Bader charge is not an oxidation state: in a salt it's usually smaller, and in an alloy it also counts how the atoms share the space.", "Our own script averages the atoms' charges, and gives any maximum of the density on a bond between two like atoms of a non-metal or metalloid to those atoms.", "The values leave out spin–orbit coupling.", "The remaining notes are on the crystal's structure and ground state.", "The gap in r²SCAN+rVV10 is typically 20 to 30% too narrow, by our tests."], "structure": {"cell": {"a": 6.317}, "sites": [["Li", "3c", 0, 0.5, 0.5], ["Tl", "1a", 0, 0, 0], ["Ti", "1b", 0.5, 0.5, 0.5], ["Se", "4e", 0.2834, 0.2834, 0.2834]], "relaxed_in": "r²SCAN+rVV10", "starting_structure": "a calculated one, made by putting other elements into a structure from the Materials Project or the Crystallography Open Database and relaxing it with the learned potential PET-OMat"}, "values": {"mean_charges_e": {"Li": 0.89, "Tl": 0.64, "Ti": 1.63, "Se": -1.23}, "mean_basin_volumes_Å3": {"Li": 4.1, "Tl": 37.7, "Ti": 10.9, "Se": 47.7}}, "ground_state": {"method": "r²SCAN+rVV10", "program": "our DFT code", "energy_above_hull_meV_per_atom": 67, "magnetic_order": "none"}, "run_times": {"this_property": ["Our DFT code, r²SCAN+rVV10 single point with Bader charges (9 atoms, 256 k-points): 8 s on 4 vCPUs (AMD EPYC)."]}}